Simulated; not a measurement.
{"formula": "Zr6Co23", "space_group": "Fm-3m", "property": "Raman spectrum", "method": {"name": "harmonic modes at Γ, from force constants by displacements in r²SCAN", "program": "The DFT code, with our own scripts for the modes and their symmetries", "known_error": "In our tests on 8 metals, half of 23 measured Raman lines were met within 2.1%, but three were 13 to 15% off."}, "notes": ["The lines' areas aren't calculated.", "Scattering by magnons is left out.", "The k-points can move a metal's low modes far: in our tests a denser mesh raised one by half in one metal, and made a large imaginary one real in another.", "The remaining notes are on the crystal's structure and ground state.", "r²SCAN can give a metal moments that are too large, or that the real one lacks, and can choose the wrong order."], "caution": "Some of these results are doubtful; see the notes after them.", "structure": {"cell": {"a": 11.482}, "sites": [["Zr", "24e", 0.2884, 0, 0], ["Co", "4a", 0, 0, 0], ["Co", "24d", 0, 0.25, 0.25], ["Co", "32f", 0.1221, 0.1221, 0.1221], ["Co", "32f", 0.3259, 0.3259, 0.3259]], "relaxed_in": "r²SCAN", "starting_structure": "a measured one from the Crystallography Open Database"}, "values": {"lines_allowed_by_symmetry": 11, "strongest_line_cm-1": null, "strongest_line_percent_of_area": null, "strongest_line_efficiency_1e-9_per_cm_per_sr": null, "total_efficiency_1e-9_per_cm_per_sr": null, "lines": [{"frequency_cm-1": 99, "symmetry": "Eg", "kinetic_energy_and_motion": "Zr 74%, Co 26%"}, {"frequency_cm-1": 134, "symmetry": "T2g", "kinetic_energy_and_motion": "Zr 63%, Co 37%"}, {"frequency_cm-1": 159, "symmetry": "A1g", "kinetic_energy_and_motion": "Zr 99%"}, {"frequency_cm-1": 170, "symmetry": "T2g", "kinetic_energy_and_motion": "Co 96%"}, {"frequency_cm-1": 201, "symmetry": "T2g", "kinetic_energy_and_motion": "Co 72%, Zr 28%"}, {"frequency_cm-1": 203, "symmetry": "Eg", "kinetic_energy_and_motion": "Co 75%, Zr 25%"}, {"frequency_cm-1": 211, "symmetry": "T2g", "kinetic_energy_and_motion": "Co 95%"}, {"frequency_cm-1": 246, "symmetry": "A1g", "kinetic_energy_and_motion": "Co 99%"}, {"frequency_cm-1": 274, "symmetry": "Eg", "kinetic_energy_and_motion": "Co 99%"}, {"frequency_cm-1": 294, "symmetry": "T2g", "kinetic_energy_and_motion": "Co 100%"}, {"frequency_cm-1": 298, "symmetry": "A1g", "kinetic_energy_and_motion": "Co 100%"}], "optical_modes_by_where_symmetry_allows_them": {"Raman": "3A1g + 3Eg + 5T2g", "infrared": "9T1u", "neither Raman nor infrared": "3A2u + 3Eu + 3T1g + 5T2u"}}, "ground_state": {"method": "r²SCAN", "program": "dft", "energy_above_hull_meV_per_atom": 0, "magnetic_order": "ferromagnetic"}, "notes_on_the_results": {"notes": ["In r²SCAN the crystal has no gap, so any laser would be in resonance.", "A separate calculation of its harmonic spectrum, by frozen waves, found no imaginary mode at its own wavevectors."]}, "run_times": {"this_property": ["r²SCAN finite-difference Γ-point phonons with their ground state (29 atoms, 6×6×6 k-mesh, spin-polarised): 1.7 h on 16 vCPUs (Intel Xeon)."]}}